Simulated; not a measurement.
{"material": "Pm-3m ZrIr₃(100) on C2/m Ni₃Sn₄(001)", "family": "joints between two conductors", "design": {"substrate": "Ni3Sn4", "film": "ZrIr3", "fit": 1}, "method": "One abrupt interface between two stoichiometric slabs in vacuum, at 0 K, with the film strained to the substrate. Indices are on the axes of each space group's standard setting. Each crystal was relaxed beforehand in r²SCAN+rVV10 in VASP. The learned potential PET-MAD ranked its faces and endings, and with D3 chose the arrangement, and but for magnetic metals and some other magnets set the film's thinning and inner displacements and each slab's far face, which DFT holds as they are. r²SCAN+rVV10 in our DFT code (PAW, 480 eV, dipole correction) relaxed up to 6 Å on each side of the interface, and the same atoms of each slab alone, for up to three pairs of endings. The values are those of the pair with the highest work of separation less the cost of its two cuts, which is the potential's less what the bare slabs gain in DFT.", "check_against_measurements": {"summary": "The works were compared with published values for 30 pairs. The 6 pairs of solid elements, whose values rest on estimated surface energies, were 0.27 J/m² off (root mean square), but the 24 of a metal on a carbide, nitride or boride, mostly measured as liquid drops and then raised by 28% (the median by which the solid metals' calculated surface energies exceed their liquids' measured surface tensions), were 1.3 J/m² too high on average, and their differences hardly beat predicting none (1.15 against 1.26 J/m²). The work functions of 41 faces, nearly all of elements, were 0.31 eV off, and 0.11 eV too low on average. Works between other compounds, and the distance, are unchecked. About a fifth of the library was added after this comparison: most of its magnets, ordered alloys and semimetals, every crystal of over 24 atoms, and those with Pr, Nd or a noble gas.", "properties": {"work of separation": {"bar": "missed, with an error in a change of 1.18 J/m², against a bar of 0.45 and 1.44 for predicting no change", "least_change_taken_as_resolved": "1.45 J/m²"}, "contact potential": {"bar": "missed, with an error in a change of 0.41 eV, against a bar of 0.30 and 0.82 for predicting no change", "least_change_taken_as_resolved": "0.45 eV"}}}, "warnings": ["Nothing tests how far the two crystals would react in time, or whether this interface could be grown. Other faces, endings or oxygen contents can give very different values."], "substrate": {"formula": "Ni3Sn4", "space_group": "C2/m", "lattice_lengths_A": [12.135, 4.041, 5.201], "face": "(001)", "cells_in_the_ending": 1, "outer_planes_before_relaxing": "NiSn, Sn at 0.7 Å, Ni at 1.7 Å, Sn at 2.6 Å", "on_the_relaxed_bare_face": "each element's outermost atom lies at a depth of 0.0 Å for Sn and 0.1 Å for Ni", "bare_work_function_eV": 4.42}, "film": {"formula": "ZrIr3", "space_group": "Pm-3m", "lattice_lengths_A": [3.943, 3.943, 3.943], "face": "(100)", "cells_in_the_ending": 1, "outer_planes_before_relaxing": "Ir₂, ZrIr at 2.0 Å", "on_the_relaxed_bare_face": "each element's outermost atom lies at a depth of 0.0 Å for Ir and 1.8 Å for Zr", "note": "The lattice lengths are the unstrained crystal's, and the bare levels the strained film's.", "bare_work_function_eV": 5.15}, "fit": "3 cells of ZrIr₃(100) on 2 of Ni₃Sn₄(001), with [010] along [010], in 49.0 Å² and 78 atoms; the film is strained by +2.6% and +2.5% in the plane and −1.9% along its normal", "values": {"work_of_separation_J_per_m2": 4.65, "shortest_distance_across_A": 2.61, "contact_potential_eV": 0.74}, "standard_errors": {}, "definitions": {"work_of_separation_J_per_m2": "The energy to part the interface into two relaxed slabs, with the film still strained.", "shortest_distance_across_A": "The shortest distance between an atom of the substrate and one of the film.", "contact_potential_eV": "The film's work function less the substrate's, on the bare faces that join."}, "search": ["the learned potential PET-MAD, with D3's dispersion, relaxed 32 placings of 2 pairs of endings, and has a work of separation of 4.68 J/m² for this one", "Ni₃Sn₄ ends, before relaxing and in one cell of its face, in NiSn, Sn at 0.7 Å, Ni at 1.7 Å, Sn at 2.6 Å", "ZrIr₃ ends, before relaxing and in one cell of its face, in Ir₂, ZrIr at 2.0 Å"], "other_endings": ["in the same DFT with ZrIr₃ ending in ZrIr, Ir₂ at 2.0 Å, which ranks 0.52 J/m² behind: contact potential +0.28 eV and work of separation 4.09 J/m², with a bare work function of 4.70 eV for ZrIr₃ and Ir–Ni nearest across (its joined cell's furthest atom, of Sn, moved 0.27 Å)"], "bonding": "shortest distance across 2.61 Å (Ir–Ni, the film's atom first); contacts within 1.17 times their covalent radii and 0.7 Å of both atoms' shortest: Ir–Ni 16.3 per nm² at 2.61–2.71 Å, Ir–Sn 32.6 per nm² at 2.63–3.11 Å", "structure": {"cell_A": [[4.041, 0.0, 0.0], [0.0, 12.135, 0.0], [0.0, 0.0, 38.4]], "symbols": "Ni Sn Sn Ni Sn Sn Ni Ni Sn Sn Ni Sn Sn Ni Ni Sn Sn Ni Sn Sn Ni Ni Sn Sn Ni Sn Sn Ni Ni Sn Sn Ni Sn Sn Ni Ni Sn Sn Ni Sn Sn Ni Zr Ir Ir Ir Zr Ir Ir Ir Zr Ir Ir Ir Zr Ir Ir Ir Zr Ir Ir Ir Zr Ir Ir Ir Zr Ir Ir Ir Zr Ir Ir Ir Zr Ir Ir Ir", "substrate_atoms": 42, "positions_from_the_learned_potential_A": [[4.04, 0.56, 7.1], [2.02, 2.15, 7.02], [4.04, 5.04, 7.48], [4.04, 2.74, 8.53], [0.0, 0.36, 9.55], [2.02, 3.19, 10.07], [0.0, 4.87, 10.24], [2.02, 5.28, 11.87], [2.02, 0.92, 11.99], [0.0, 3.71, 12.62], [0.0, 1.36, 13.56], [2.02, 5.09, 14.5], [2.02, 1.81, 15.14], [0.0, 3.52, 15.25], [2.02, 3.89, 16.95], [0.0, 5.57, 16.95], [0.0, 2.35, 17.58], [0.0, 12.11, 18.47], [2.02, 3.79, 19.7], [2.02, 0.26, 19.97], [0.0, 2.09, 20.05], [2.02, 6.63, 7.1], [4.04, 8.22, 7.02], [2.02, 11.11, 7.48], [2.02, 8.8, 8.53], [2.02, 6.43, 9.55], [4.04, 9.26, 10.07], [2.02, 10.94, 10.24], [4.04, 11.34, 11.87], [0.0, 6.98, 11.99], [2.02, 9.78, 12.62], [2.02, 7.43, 13.56], [0.0, 11.15, 14.5], [4.04, 7.88, 15.14], [2.02, 9.58, 15.25], [0.0, 9.96, 16.94], [2.02, 11.64, 16.95], [2.02, 8.42, 17.59], [2.02, 6.05, 18.49], [0.0, 9.86, 19.71], [0.0, 6.34, 19.99], [2.02, 8.16, 20.08], [0.0, 6.15, 31.38], [2.02, 4.12, 31.34], [0.0, 4.12, 29.51], [2.02, 6.15, 29.51], [4.04, 6.15, 27.51], [2.02, 4.13, 27.56], [0.0, 4.13, 25.61], [2.02, 6.15, 25.61], [4.04, 6.14, 23.68], [2.02, 4.15, 23.64], [0.0, 4.08, 21.7], [2.02, 6.13, 21.75], [0.0, 2.1, 31.38], [2.02, 0.08, 31.34], [0.0, 0.08, 29.51], [2.02, 2.1, 29.51], [4.04, 2.11, 27.51], [2.02, 0.08, 27.56], [0.0, 0.08, 25.61], [2.02, 2.1, 25.62], [4.04, 2.1, 23.69], [2.02, 0.07, 23.65], [0.0, 0.08, 21.77], [2.02, 2.13, 21.84], [0.0, 10.19, 31.38], [2.02, 8.17, 31.34], [0.0, 8.17, 29.51], [2.02, 10.19, 29.51], [4.04, 10.2, 27.51], [2.02, 8.17, 27.56], [0.0, 8.17, 25.62], [2.02, 10.19, 25.61], [4.04, 10.21, 23.69], [2.02, 8.16, 23.66], [0.0, 8.21, 21.83], [2.02, 10.18, 21.7]], "relaxed_positions_A": [[4.04, 0.56, 7.1], [2.02, 2.15, 7.02], [4.04, 5.04, 7.48], [4.04, 2.74, 8.53], [0.0, 0.36, 9.55], [2.02, 3.19, 10.07], [0.0, 4.87, 10.24], [2.02, 5.28, 11.87], [2.02, 0.92, 11.99], [0.0, 3.71, 12.62], [0.0, 1.36, 13.56], [2.02, 5.09, 14.5], [2.02, 1.81, 15.14], [0.0, 3.52, 15.25], [2.02, 3.93, 16.96], [0.0, 5.59, 16.95], [0.0, 2.37, 17.59], [0.0, 12.11, 18.49], [2.02, 3.79, 19.75], [2.02, 0.22, 20.01], [0.0, 2.05, 20.07], [2.02, 6.63, 7.1], [4.04, 8.22, 7.02], [2.02, 11.11, 7.48], [2.02, 8.8, 8.53], [2.02, 6.43, 9.55], [4.04, 9.26, 10.07], [2.02, 10.94, 10.24], [4.04, 11.34, 11.87], [0.0, 6.98, 11.99], [2.02, 9.78, 12.62], [2.02, 7.43, 13.56], [0.0, 11.15, 14.5], [4.04, 7.88, 15.14], [2.02, 9.58, 15.25], [0.0, 10.01, 16.93], [2.02, 11.67, 16.95], [2.02, 8.47, 17.6], [2.02, 6.06, 18.5], [0.0, 9.86, 19.77], [0.0, 6.32, 20.02], [2.02, 8.12, 20.1], [0.0, 6.12, 31.4], [2.02, 4.1, 31.36], [0.0, 4.1, 29.53], [2.02, 6.12, 29.53], [4.04, 6.13, 27.53], [2.02, 4.1, 27.58], [0.0, 4.1, 25.64], [2.02, 6.13, 25.65], [4.04, 6.12, 23.73], [2.02, 4.12, 23.66], [0.0, 4.07, 21.73], [2.02, 6.11, 21.79], [0.0, 2.08, 31.4], [2.02, 0.05, 31.36], [0.0, 0.05, 29.53], [2.02, 2.08, 29.53], [4.04, 2.08, 27.53], [2.02, 0.06, 27.58], [0.0, 0.06, 25.65], [2.02, 2.08, 25.66], [4.04, 2.07, 23.73], [2.02, 0.04, 23.68], [0.0, 0.06, 21.82], [2.02, 2.1, 21.88], [0.0, 10.17, 31.4], [2.02, 8.14, 31.36], [0.0, 8.14, 29.53], [2.02, 10.17, 29.53], [4.04, 10.17, 27.53], [2.02, 8.15, 27.58], [0.0, 8.15, 25.65], [2.02, 10.16, 25.64], [4.04, 10.19, 23.73], [2.02, 8.14, 23.69], [0.0, 8.18, 21.88], [2.02, 10.15, 21.75]], "largest_force_eV_per_A": 0.018}, "run_times": ["structure search with the learned potential PET-MAD and D3 (78 atoms): 112 s on 16 vCPUs (AMD EPYC).", "r²SCAN+rVV10 relaxation of a slab in our DFT code, 5 runs (36 to 78 atoms): 38 to 400 s each on 16 vCPUs (AMD EPYC, Intel Xeon).", "r²SCAN+rVV10 single point of a slab in our DFT code, 5 runs (36 to 78 atoms): 29 to 398 s each on 16 vCPUs (AMD EPYC, Intel Xeon)."]}